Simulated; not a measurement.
{"what": "The passage of one Y atom through monolayer h-BN with a 21.8° tilt boundary of pentagons and heptagons, with B–B bonds.", "series": ["Metals through monolayer h-BN with a 21.8° tilt boundary of pentagons and heptagons, with B–B bonds (the metal changes)", "Y through openings in monolayer h-BN (the opening changes)"], "method": "Plane-wave PAW DFT in our DFT code, with a smooth cutoff about 510 eV, Gaussian smearing of 0.01 eV, a dipole correction and a search for lower electronic states at each minimum and top. Structures, and every value that names no other method, are from r²SCAN+rVV10 on Γ alone, at its own lattice constant. The values of HSE06+rVV10, rev-vdW-DF2, RPBE are single points at those structures, and not their own minima or saddles. HSE06's rVV10 has our DFT code's own fitted damping. RPBE has no dispersion. The periodic cell is neutral, with one guest, and the sheet free-standing, with no substrate, metal film or field. Energies are static, with no zero-point or thermal terms, and with collinear spin and no spin–orbit coupling.", "search": "The learned potential PET-MAD-S 1.6 proposed the structures: it dropped the atom on up to ten spots of each face (or of one, where they're alike) and put it at 16 random places in the sheet, all within 2.3 Å of the defect's middle, and relaxed 8 ways through, of which 2 had their minima relaxed in DFT. The minima and tops given here were then relaxed in r²SCAN+rVV10, with every atom free and the cell fixed, the tops by a climbing elastic band. The atom was also dropped into the widest channel in r²SCAN+rVV10 itself. The path is the lowest over all those hops, which may be joined through copies by symmetry. Hops that looked far lower than the highest weren't climbed. No path was tried on which the atom stays behind in place of one of the sheet's, so a lower route may exist.", "lab_check": "The barriers are unchecked, as we found no measured one for a metal's passage through a known opening. Against related measurements, mostly on supported sheets or bulk crystals, r²SCAN+rVV10 missed two of our marks. Taking a top under the free atom's energy plus 0.3 eV as passable, it gave 4 of 5 reported outcomes (3 of them inferred with DFT's help), but not the only one that was blocked, Au at bilayer silica. For K on graphene it gave a binding 46% (0.46 eV) stronger, and a height just over 7% lower, than those on graphite, against marks of 25% and 7%. It met our marks on 6 bond lengths in graphene's holes (1.2% off on average; 4 are EXAFS fits of N-doped carbon powders) and on adatoms' sites and magnetism (5 of 6 right, but not Co's site).", "known_errors": "The search can miss a lower path or minimum. A second one, with other random starts and twice the effort, moved 5 of 58 random cases' barriers by over 0.1 eV: one down by 0.4 eV (53%), and four up by 8 to 14%. Another learned potential led DFT to a barrier over 0.1 eV lower in 2 of 27 (by 4 to 5%), and to such a deeper minimum in 1 of 28 (by 7% of its binding). Cells about twice as large moved 10 barriers by 0.05 eV on average (1.5% of their mean, but 45% of the smallest), and their binding energies by up to 7%, though the cases that depend most on the k-mesh weren't among them. In 4 cases VASP, on the same structures, differed by up to 0.02 eV in the barrier (at most 8%) and up to 0.13 eV in the binding energy (29% of that one).", "definitions": "A minimum counts if the guest has pulled none of the sheet's atoms from its place and lies within 3.1 Å of the defect's axis, or else only where no other was found. A landing is the lowest such one that an atom dropped from that side relaxed into, which can lie within the sheet, or at which the proposed paths stopped at over 0.5 Å from the middle on that side, if the way from there has the same top. A barrier is the path's top over that landing, so it leaves out the energy to get away again afterwards. The binding energy is the free atom's and the empty sheet's, less that of the deepest minimum that counts, which needn't lie on the path. A height is over the sheet's middle plane, as that lies about the atom. The solid metal is hcp Y.", "empty_sheet": {"cell": "B48N48", "unstrained_lattice_constant_A": 2.499, "faces_are_alike": false, "widest_straight_channel_radius_to_the_nuclei_A": 1.59, "buckling_A": 2.13, "cell_moment_muB": {"r²SCAN+rVV10": 0.0, "HSE06+rVV10": 0.0, "rev-vdW-DF2": 0.0, "RPBE": 0.0}, "highest_filled_and_lowest_empty_level_from_the_upper_vacuum_eV": {"r²SCAN+rVV10": [-5.38, -2.05], "HSE06+rVV10": [-5.95, -1.81]}, "about": "The cell holds two opposed boundaries, 9.7 Å apart, and its sides were relaxed before the guest came. The second has the other element's like bonds, and the levels can be its."}, "free_atom_moment_muB": {"r²SCAN+rVV10": 1.0, "HSE06+rVV10": 1.0, "rev-vdW-DF2": 1.0, "RPBE": 1.0}, "energies": {"barrier_from_above_eV": {"r²SCAN+rVV10": 4.45, "HSE06+rVV10": 4.77, "rev-vdW-DF2": 4.47, "RPBE": 3.92}, "barrier_from_below_eV": {"r²SCAN+rVV10": 4.45, "HSE06+rVV10": 4.77, "rev-vdW-DF2": 4.47, "RPBE": 3.92}, "binding_energy_eV": {"r²SCAN+rVV10": 1.92, "HSE06+rVV10": 1.95, "rev-vdW-DF2": 1.97, "RPBE": 1.16}, "top_over_the_free_atom_eV": {"r²SCAN+rVV10": 2.52, "HSE06+rVV10": 2.82, "rev-vdW-DF2": 2.51, "RPBE": 2.75}, "deepest_minimum_over_the_solid_metal_eV": {"r²SCAN+rVV10": 2.41}, "top_over_the_solid_metal_eV": {"r²SCAN+rVV10": 6.86}, "deepest_minimum_over_an_adatom_on_the_perfect_sheet_eV": {"r²SCAN+rVV10": -1.31, "HSE06+rVV10": -1.42, "rev-vdW-DF2": -1.4, "RPBE": -1.22}, "top_over_an_adatom_on_the_perfect_sheet_eV": {"r²SCAN+rVV10": 3.14, "HSE06+rVV10": 3.35, "rev-vdW-DF2": 3.08, "RPBE": 2.7}}, "agreement": {"barrier_from_above": "The 4 functionals span 0.85 eV (19% of r²SCAN+rVV10's value), and agree on the sign.", "binding_energy": "The 4 functionals span 0.81 eV (42% of r²SCAN+rVV10's value), and agree on the sign.", "top_over_the_free_atom": "The 4 functionals span 0.31 eV (12% of r²SCAN+rVV10's value), and agree on the sign."}, "rates": {"about": "log₁₀ of the passages a second of an atom at the upper landing, by Arrhenius's law with an assumed, and not calculated, attempt frequency of 10¹³ per second. It leaves out getting away on the far side, and the atom's leaving by easier ways.", "at_100_C": {"r²SCAN+rVV10": -47.1, "HSE06+rVV10": -51.4, "rev-vdW-DF2": -47.4, "RPBE": -39.9, "spread_in_decades": 11.5}, "at_400_C": {"r²SCAN+rVV10": -20.3, "HSE06+rVV10": -22.7, "rev-vdW-DF2": -20.5, "RPBE": -16.3, "spread_in_decades": 6.4}}, "landing_from_above": {"height_A": 1.89, "nearest_neighbours_A": {"B": [2.38, 2.38, 2.81], "N": [2.59, 2.59, 2.62, 2.62]}, "guest_hirshfeld_moment_muB": 0.86, "guest_bader_charge_e": 1.04, "largest_move_of_a_sheet_atom_A": 2.33, "cell_moment_muB": {"r²SCAN+rVV10": 1.0, "HSE06+rVV10": 1.0, "rev-vdW-DF2": 1.0, "RPBE": 1.0}, "highest_filled_and_lowest_empty_level_from_the_upper_vacuum_eV": {"r²SCAN+rVV10": [-3.32, -2.34], "HSE06+rVV10": [-3.49, -2.07]}}, "landing_from_below": {"height_A": -1.89, "nearest_neighbours_A": {"B": [2.38, 2.38, 2.81], "N": [2.59, 2.59, 2.62, 2.62]}, "guest_hirshfeld_moment_muB": 0.86, "guest_bader_charge_e": 1.04, "largest_move_of_a_sheet_atom_A": 0.29, "cell_moment_muB": {"r²SCAN+rVV10": 1.0, "HSE06+rVV10": 1.0, "rev-vdW-DF2": 1.0, "RPBE": 1.0}, "highest_filled_and_lowest_empty_level_from_the_upper_vacuum_eV": {"r²SCAN+rVV10": [-3.28, -2.3], "HSE06+rVV10": [-3.44, -2.02]}}, "top_of_the_path": {"height_A": -0.19, "nearest_neighbours_A": {"N": [2.07, 2.08, 2.27, 2.71], "B": [2.46, 2.58, 2.63, 2.73]}, "guest_hirshfeld_moment_muB": 0.27, "guest_bader_charge_e": 1.89, "sheet_bonds_opened": ["B–N from 1.46 to 3.14 Å", "B–N from 1.52 to 3.91 Å"], "largest_move_of_a_sheet_atom_A": 4.25, "cell_moment_muB": {"r²SCAN+rVV10": 1.0, "HSE06+rVV10": 1.0, "rev-vdW-DF2": 1.0, "RPBE": 1.0}, "highest_filled_and_lowest_empty_level_from_the_upper_vacuum_eV": {"r²SCAN+rVV10": [-3.32, -2.33], "HSE06+rVV10": [-3.59, -2.13]}, "energy_of_bending_the_sheet_alone_eV": 11.48}, "path": {"about": "From above to below, in r²SCAN+rVV10. Energies count from the landing from above, and the images' include the smearing's entropy.", "steps": [{"minimum_eV": 0.0, "height_A": 1.89, "nearest_neighbours_A": {"B": [2.38, 2.38, 2.81], "N": [2.59, 2.59, 2.62, 2.62]}}, {"hop": "climbed", "top_eV": 4.45, "images_height_A": [1.89, 1.96, 1.92, 1.65, 1.1, -0.19, -1.57, -1.95, -2.2], "images_eV": [0.0, 0.38, 0.73, 1.9, 3.49, 4.45, 2.2, 0.8, 0.64], "images_cell_moment_muB": [1.0, 3.0, 3.0, 1.0, 1.0, 1.0, 1.0, 1.0, 1.0]}, {"minimum_eV": 0.64, "height_A": -2.2, "nearest_neighbours_A": {"N": [2.49, 2.67], "B": [2.53, 2.6, 2.92]}}, {"hop": "not climbed, as it looked far lower than the highest"}, {"minimum_eV": 0.0, "height_A": -1.89, "nearest_neighbours_A": {"B": [2.38, 2.38, 2.81], "N": [2.59, 2.59, 2.62, 2.62]}}], "crosses_this_far_from_the_axis_A": 1.6, "higher_paths_tops_eV": [4.63]}, "structures": {"about": "Cartesian positions in Å, from r²SCAN+rVV10, of the guest and of 24 of the sheet's atoms about its way.", "cell": [[13.252, 0.0, 0.0], [0.0, 19.331, 0.0], [0.0, 0.0, 14.0]], "empty": ["N 2.84 1.18 1.08", "B 0.93 -3.14 0.40", "B 1.44 0.83 1.02", "B 1.44 -0.83 1.02", "N 0.45 -1.79 0.70", "B 3.67 0.00 1.03", "N 2.84 -1.18 1.08", "N 2.35 -3.44 0.35", "B 3.33 -2.42 0.64", "B -0.96 -1.41 0.66", "N -3.78 -1.18 1.08", "B -3.30 -2.42 0.64", "N -1.87 -2.55 0.48", "B -2.95 0.00 1.03", "N -1.51 0.00 0.80", "N -3.78 1.18 1.08", "B -3.30 2.42 0.64", "N 0.00 -4.20 0.11", "B -1.41 -3.88 0.17", "N -1.87 2.55 0.48", "B -1.41 3.88 0.17", "N 0.45 1.79 0.70", "B -0.96 1.41 0.66", "B 0.93 3.14 0.40"], "landing_from_above": ["Y 1.66 -0.01 0.93", "N 2.84 1.16 -1.05", "B 0.93 -3.10 -0.35", "B 1.41 0.80 -1.30", "B 1.41 -0.79 -1.31", "N 0.46 -1.73 -0.64", "B 3.70 0.00 -1.01", "N 2.84 -1.15 -1.07", "N 2.35 -3.41 -0.32", "B 3.33 -2.39 -0.62", "B -0.97 -1.39 -0.63", "N -3.78 -1.17 -1.11", "B -3.30 -2.41 -0.65", "N -1.87 -2.53 -0.46", "B -2.96 0.00 -1.05", "N -1.52 0.00 -0.79", "N -3.78 1.18 -1.10", "B -3.30 2.41 -0.62", "N 0.00 -4.16 -0.07", "B -1.41 -3.87 -0.15", "N -1.87 2.53 -0.43", "B -1.41 3.87 -0.11", "N 0.46 1.73 -0.62", "B -0.97 1.39 -0.62", "B 0.93 3.10 -0.31"], "landing_from_below": ["Y 1.66 -0.01 -0.93", "N 2.84 1.16 1.06", "B 0.93 -3.10 0.34", "B 1.41 0.80 1.30", "B 1.41 -0.79 1.31", "N 0.46 -1.73 0.64", "B 3.70 0.00 1.01", "N 2.84 -1.15 1.07", "N 2.35 -3.41 0.30", "B 3.33 -2.39 0.61", "B -0.97 -1.39 0.63", "N -3.78 -1.18 1.11", "B -3.30 -2.41 0.65", "N -1.87 -2.53 0.45", "B -2.96 0.00 1.05", "N -1.52 0.00 0.79", "N -3.78 1.18 1.10", "B -3.30 2.41 0.63", "N 0.00 -4.16 0.06", "B -1.41 -3.87 0.14", "N -1.87 2.53 0.43", "B -1.41 3.87 0.12", "N 0.46 1.73 0.62", "B -0.97 1.39 0.62", "B 0.93 3.10 0.32"], "top_of_the_path": ["Y -0.99 -1.25 -1.64", "N 2.80 1.15 -0.88", "B 1.12 -3.38 -1.10", "B 1.40 0.85 -1.20", "B 1.61 -0.98 -1.47", "N 0.87 -2.15 -1.75", "B 3.70 0.01 -0.84", "N 2.98 -1.18 -1.10", "N 2.48 -3.56 -0.61", "B 3.42 -2.45 -0.70", "B -1.79 -2.98 -3.19", "N -3.69 -1.12 -1.35", "B -3.36 -2.56 -1.25", "N -2.10 -3.22 -1.77", "B -3.03 0.32 -1.52", "N -1.72 0.69 -1.86", "N -3.91 1.33 -1.06", "B -3.37 2.57 -0.64", "N 0.05 -4.39 -0.79", "B -1.42 -4.25 -0.95", "N -1.95 2.82 -0.68", "B -1.45 4.05 -0.18", "N 0.41 1.93 -1.04", "B -1.07 1.80 -1.24", "B 0.91 3.22 -0.50"]}, "run_times": ["relaxation with r²SCAN+rVV10 in our DFT code (2 atoms): 4 s on 8 vCPUs (AMD EPYC).", "starting structures, relaxed by the learned potential PET-MAD-S 1.6 (96 atoms): 117 s on 4 vCPUs (AMD EPYC).", "relaxation with r²SCAN+rVV10 in our DFT code (96 atoms): 33 s on 16 vCPUs (AMD EPYC).", "r²SCAN+rVV10 relaxations in our DFT code, with searches for lower electronic states, 14 runs (96 to 97 atoms): 25 to 1,271 s each on 16 vCPUs (AMD EPYC, AMD EPYC 9755, Intel Xeon).", "a search for resting places and paths, by the learned potential PET-MAD-S 1.6 (97 atoms): 1,226 s on 8 vCPUs (AMD EPYC).", "r²SCAN+rVV10 climbing elastic band in our DFT code, with a search for lower electronic states at its top, 2 runs (97 atoms): 2,008 to 2,500 s each on 16 vCPUs (AMD EPYC, Intel Xeon).", "single points in our DFT code, with searches for lower electronic states, by r²SCAN+rVV10, rev-vdW-DF2, RPBE, 5 runs (1 to 97 atoms): 63 to 449 s each on 16 vCPUs (AMD EPYC, Intel Xeon).", "HSE06+rVV10 single point in our DFT code, started from r²SCAN+rVV10's, with searches for lower electronic states, 3 runs (97 atoms): 653 to 1,118 s each on 16 vCPUs (Intel Xeon).", "single points in our DFT code, with searches for lower electronic states, by r²SCAN+rVV10 (96 atoms): 137 s on 16 vCPUs (AMD EPYC).", "HSE06+rVV10 single point in our DFT code, started from r²SCAN+rVV10's, with searches for lower electronic states, 2 runs (1 to 96 atoms): 18 to 21 s each on one H200.", "r²SCAN+rVV10 relaxation of the solid metal in our DFT code (2 atoms): 53 s on 8 vCPUs (AMD EPYC)."]}